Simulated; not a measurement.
{"formula": "Ag2SiTe2Se", "space_group": "Cmc2_1", "property": "Seebeck coefficient against doping and temperature", "of": {"carriers": "electrons"}, "method": {"name": "Boltzmann equation at a constant relaxation time, on r²SCAN's bands with spin–orbit coupling and without rVV10", "program": "The DFT code and BoltzTraP2 26.3.1", "known_error": "In our tests on 18 doped crystals with gaps under 1 eV in r²SCAN, it missed 76 measured coefficients by 24 μV/K in the median, and nine in ten by under 100."}, "notes": ["BoltzTraP2 interpolated the bands from 157 k-points that symmetry leaves distinct, and misses further points near the edges by about 2 meV.", "Each mass is that of one parabolic band with as many electrons and the same conductivity or Seebeck coefficient. Those are of the electrons alone, and count the undoped crystal's own among them.", "The values without an axis are for grains of all orientations side by side.", "While one sign of carrier conducts, the coefficient depends on how the relaxation time changes with energy, and not on its length. The second set of values has scattering in proportion to the density of states, which in doped crystals missed measurements by more, nearly always falling short, and sometimes had the wrong sign.", "Doping only moves the Fermi level in the static crystal's bands, which is crude at 10²¹ per cm³. Phonon drag and polarons are left out, and whether the crystal can be so doped or so heated isn't calculated.", "The remaining notes are on the crystal's structure and ground state.", "r²SCAN+rVV10 puts Cu's and Ag's filled d levels too high, so such a compound's gap is typically 0.6 to 1.1 eV too narrow, and can close."], "caution": "Some of these results are doubtful; see the notes after them.", "values": {"net_doping_per_cm3": [1e+18, 1e+19, 1e+20, 1e+21], "seebeck_coefficient_microvolt_per_K": {"300 K": [-254, -99, -73, -48], "600 K": [-388, -217, -137, -78], "900 K": [-276, -333, -202, -98]}, "seebeck_coefficient_with_scattering_by_density_of_states_microvolt_per_K": {"300 K": [-197, -48, 68, 24], "600 K": [-299, -120, 14, 82], "900 K": [-336, -209, -46, 75]}, "seebeck_coefficient_by_axis_microvolt_per_K": {"a": {"300 K": [-254, -95, -79, -41], "600 K": [-382, -214, -139, -71], "900 K": [-82, -318, -200, -94]}, "b": {"300 K": [-254, -97, -86, -44], "600 K": [-390, -221, -148, -72], "900 K": [-284, -339, -208, -91]}, "c": {"300 K": [-254, -101, -66, -52], "600 K": [-389, -217, -133, -83], "900 K": [-375, -337, -200, -102]}}, "conductivity_over_relaxation_time_1e18_per_ohm_m_s": {"300 K": [0.18, 1.6, 7.3, 24], "600 K": [0.12, 1.1, 5.5, 22], "900 K": [0.13, 0.56, 3.9, 19]}, "conductivity_over_relaxation_time_by_axis_1e18_per_ohm_m_s": {"a": {"300 K": [0.12, 1.1, 4.5, 17], "600 K": [0.081, 0.69, 3.5, 14], "900 K": [0.11, 0.37, 2.5, 12]}, "b": {"300 K": [0.11, 0.94, 4.4, 18], "600 K": [0.073, 0.63, 3.4, 15], "900 K": [0.08, 0.35, 2.5, 13]}, "c": {"300 K": [0.31, 2.7, 13, 38], "600 K": [0.21, 1.8, 9.5, 36], "900 K": [0.2, 0.97, 6.7, 32]}}, "undoped_seebeck_coefficient_microvolt_per_K": {"600 K": -330, "900 K": -146}, "undoped_seebeck_coefficient_with_scattering_by_density_of_states_microvolt_per_K": {"600 K": -523, "900 K": -351}, "undoped_seebeck_coefficient_by_axis_microvolt_per_K": {"a": {"600 K": -29, "900 K": 97}, "b": {"600 K": -362, "900 K": -155}, "c": {"600 K": -497, "900 K": -309}}, "undoped_conductivity_over_relaxation_time_1e18_per_ohm_m_s": {"600 K": 0.0088, "900 K": 0.11}, "undoped_conductivity_over_relaxation_time_by_axis_1e18_per_ohm_m_s": {"a": {"600 K": 0.0079, "900 K": 0.1}, "b": {"600 K": 0.0051, "900 K": 0.065}, "c": {"600 K": 0.013, "900 K": 0.15}}, "undoped_carriers_of_each_sign_per_cm3": {"600 K": 5.6e+16, "900 K": 1.3e+18}, "fermi_level_above_the_conduction_band_bottom_eV": {"300 K": [-0.01, 0.09, 0.26, 0.39], "600 K": [-0.1, 0.04, 0.19, 0.37], "900 K": [-0.21, -0.08, 0.12, 0.34]}, "conductivity_mass_in_electron_masses": {"300 K": [0.16, 0.18, 0.39, 1.2], "600 K": [0.23, 0.27, 0.51, 1.3], "900 K": [0.48, 0.51, 0.72, 1.5]}, "seebeck_mass_in_electron_masses": {"300 K": [0.15, 0.17, 0.54, 1.6], "600 K": [0.22, 0.26, 0.58, 1.4], "900 K": [0.45, 0.48, 0.7, 1.2]}, "highest_power_factor_over_relaxation_time_1e10_W_per_m_K2_s": {"300 K": 7.1, "600 K": 16, "900 K": 22}, "doping_at_that_power_factor_per_cm3": {"300 K": 4e+20, "600 K": 5e+20, "900 K": 5e+20}, "seebeck_coefficient_at_that_power_factor_microvolt_per_K": {"300 K": -68, "600 K": -105, "900 K": -135}, "with_a_coefficient_of_at_least_100_microvolt_per_K": {"highest_power_factor_over_relaxation_time_1e10_W_per_m_K2_s": {"300 K": 1.6}, "doping_at_that_power_factor_per_cm3": {"300 K": 5e+18}, "seebeck_coefficient_at_that_power_factor_microvolt_per_K": {"300 K": -135}}, "gap_of_these_bands_eV": 0.62}, "structure": {"cell": {"a": 13.035, "b": 7.463, "c": 6.873}, "sites": [["Ag", "8b", 0.1475, 0.1585, 0], ["Si", "4a", 0, 0.355, 0.4885], ["Te", "8b", 0.1591, 0.1973, 0.3965], ["Se", "4a", 0, 0.3593, 0.8442]], "relaxed_in": "r²SCAN+rVV10", "starting_structure": "a calculated one from the Alexandria database"}, "ground_state": {"method": "r²SCAN+rVV10", "program": "dft", "energy_above_hull_meV_per_atom": 69, "magnetic_order": "none"}, "notes_on_the_results": {"notes": ["The undoped crystal's own electrons and holes change the coefficient by 10 μV/K or more up to 10¹⁸ per cm³ at 900 K, and the second set's often at heavier doping and lower temperature too. Those values hang on the gap, and on giving electrons and holes the same relaxation time. r²SCAN usually makes a gap too narrow. HSE06 gives these bands a gap of 1.03 eV.", "The bands have a gap of 0.62 eV, against a gap of 0.68 eV without spin–orbit coupling.", "Within 0.3 eV of their bottom, the conduction bands have minima at Γ (one valley), at a point near k = (0.98, 0.32, 0.18) (4 valleys, in one spin–orbit branch, 0.26 eV higher) and at a point near k = (1, 0.33, 0.18) (4 valleys, in one spin–orbit branch, 0.28 eV higher). Here k is in the reciprocal axes of the conventional cell. Valleys with a barrier of under 15 meV between them count as one. Where the coupling parts the spins, a valley that is named for a point may lie beside it.", "The undoped values hang on the gap, and the coefficient above all on the assumption that electrons and holes have the same relaxation time. At 600 K they hold only for a perfect crystal, since a real one's defects can outnumber so few carriers. At 300 K the gap is too wide for the sums to give them.", "The highest power factor is sought among the dopings of 10¹⁷ to 10²¹ per cm³ that give the coefficient the carriers' own sign, and leave the Fermi level within 0.5 eV of the gap. At 300 K its coefficient is under 100 μV/K in size, so the carriers' own conduction of heat would leave a poor thermoelectric."]}, "run_times": {"this_property": ["r²SCAN single point, 2 runs (12 atoms): 16 s (36 k-points) and 29 s (120 k-points) on 4 vCPUs (AMD EPYC).", "r²SCAN single point with band energies (12 atoms, 72 k-points, bands at 86 k-points): 23 s on 16 vCPUs (AMD EPYC).", "r²SCAN single point with band energies (12 atoms, 72 k-points, bands at 22 k-points): 28 s on 4 vCPUs (AMD EPYC).", "r²SCAN+SOC single point with band energies, 4 runs (12 atoms, 72 k-points): from 22 s (bands at 12 k-points) to 80 s (bands at 96 k-points) on 16 vCPUs (AMD EPYC), summing to 3.3 min.", "BoltzTraP2, band interpolation and Boltzmann transport (12 atoms, 14 bands, 157 irreducible k-points): 10 s on 4 vCPUs (AMD EPYC).", "BoltzTraP2, band interpolation and search for valleys (12 atoms, 14 bands, 157 irreducible k-points): 8 s on 4 vCPUs (AMD EPYC).", "Together these used 64 vCPU-minutes."]}}